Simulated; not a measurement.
{"formula": "La3Pd4Ge4", "space_group": "Immm", "property": "vacancy", "of": {"defect": "Ge vacancy", "site": ["Ge", "4i", 0, 0, 0.45], "charge": 0}, "method": {"name": "r²SCAN supercell, relaxed in a fixed cell", "program": "dft", "known_error": "In 25 pure metals the vacancy's energy was 0.3 eV from the measured one on average and up to 1.1 eV off; no alloy or metallic compound was checked, and of magnetic compounds only two oxides, whose O vacancies were 0.3 and 0.9 eV too high."}, "notes": ["It is in a supercell of 55 atoms that repeats every 9.6 Å.", "In the compound the chemical potential of Ge is at most its element's, and wherever it is lower, the vacancy costs less by as much.", "An element's sites are numbered in the order in which the structure lists them."], "structure": {"cell": {"a": 4.252, "b": 4.399, "c": 25.158}, "sites": [["La", "2a", 0, 0, 0], ["La", "4j", 0.5, 0, 0.3518], ["Pd", "4i", 0, 0, 0.2495], ["Pd", "4j", 0.5, 0, 0.0975], ["Ge", "4i", 0, 0, 0.45], ["Ge", "4j", 0.5, 0, 0.1971]], "relaxed_in": "r²SCAN", "starting_structure": "a calculated one from the Materials Project"}, "values": {"formation_energy_with_its_atom_put_in_its_element_eV": 2.27, "the_same_with_no_atom_moved_eV": 2.35, "element_as": "Ge (space group Fd-3m)", "change_of_net_moment_muB": 0.0}, "ground_state": {"method": "r²SCAN", "program": "dft", "energy_above_hull_meV_per_atom": 0, "magnetic_order": "none"}, "notes_on_the_results": {"notes": ["Of the sites that DFT relaxed, the cheapest is Ge1.", "Relaxing moves the nearest atoms: 2 Pd by 0.01 Å inwards; 1 Ge by 0.08 Å inwards.", "A learned potential (PET-OMat) gave DFT its first guesses, and found no other low minimum by pushing the atoms around this vacancy. Also relaxed: Ge2, 0.02 eV higher (its largest move is Pd's 0.31 Å)."]}, "run_times": {"this_property": ["The learned potential PET-OMat, relaxations of a supercell with a vacancy (54 atoms, 2 defect positions): 45 s on 16 vCPUs (AMD EPYC).", "r²SCAN relaxation in a fixed cell, 4 runs (18 k-points): from 75 s (54 atoms, 7 steps) to 5.7 min (54 atoms, 6 steps) on 16 vCPUs, summing to 11 min.", "r²SCAN single point, 10 runs (54 atoms): from 60 s (18 k-points, spin-polarised) to 8.4 min (120 k-points) on 16 vCPUs, summing to 24 min.", "r²SCAN single point, 2 runs (11 atoms): 36 s (90 k-points) and 5.2 min (600 k-points) on 4 vCPUs (Intel Xeon).", "Together these used 10 vCPU-hours.", "Its runs, timed or not, include those on the perfect crystal, but not any shared ones behind its element's energy."]}}